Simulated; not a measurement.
{"material": "amorphous SiO₂/largely crystalline HfO₂ with an oxide layer of 50% Mo and 50% Ta", "family": "dipole layers between amorphous silica and largely crystalline hafnia", "design": {"dopant": "Mo", "codopant": "Ta", "share": 50}, "added_cations_1e14_per_cm2": {"Mo": 3.63, "Ta": 3.63}, "method": "Learned potentials made this structure. NEP89 quenched the two films, and PET-MAD relaxed them, and then, with every mass set to 25 u, melted the middle of the stack at 5000 K, held it at 3200 K for 4.5 ps, cooled it to 1400 K in 9 ps and then to 100 K, and relaxed it. r²SCAN at 500 eV (PAW, Γ point, dipole correction) then relaxed it for up to 12 steps, towards 0.12 eV/Å. Atoms tagged 0 stayed where the potentials put them, and those tagged 2 moved as one body. The undoped stacks' and crystalline oxides' values were calculated beforehand in the DFT code, with the same PAW files. A threshold shift is the vacuum step of a blank, which is the same stack with a layer of HfO₂, less this stack's.", "check_against_measurements": "This method missed its check: for six elements, differences between mean shifts were 0.32 V off, where 0.25 was allowed and predicting no change gives 0.44. That supports a large change's direction, and not its size. The other quantities are unchecked. No measured shift was compared for Mo.", "limits": "There is no silicon channel, gate metal or fixed charge, and the layer was put at the interface by hand. The potentials have no explicit long-range electrostatics. PET-MAD's energies favour large dipoles more than r²SCAN's do, so it probably exaggerates differences between layers. The slab's free faces can set its gap. The melt's height is fixed by an assumed volume for each oxide, which the added thickness mostly repeats.", "note": "This is one small glass. Its step scatters from glass to glass by 0.6 to 1.2 V, depending on the layer, so only the mean of many is a prediction. A state's shares are as the DFT code divides it among the atoms, and another division would give other shares.", "zero_of_the_shifts": "The blank only adds HfO₂ to HfO₂, which should shift nothing, yet its vacuum step lies 0.26 ± 0.05 V from that of the stack with no layer, for an unknown cause. So the zero of these shifts is unsure by about that much, and those from the blank were mostly more negative than the measured ones.", "threshold_shift_of_all_cells_V": {"mean": -0.344, "standard_error": 0.074, "cells": 125, "mean_from_the_stack_with_no_layer": -0.078}, "r2SCAN": {"vacuum_step_hafnia_less_silica_eV": -1.572, "slab_gap_eV": 2.23, "highest_filled_state_shares": {"Si": 0.0, "O": 0.94, "Hf": 0.03, "Mo": 0.0, "Ta": 0.02}, "lowest_empty_state_shares": {"Si": 0.01, "O": 0.35, "Hf": 0.03, "Mo": 0.59, "Ta": 0.03}, "threshold_shift_V": 0.032, "largest_force_left_eV_per_angstrom": 0.394, "dopants": {"Mo": {"effective_coordination_number": 4.24, "oxygen_bond_angstrom": 1.805, "share_of_its_oxygens_on_Si": 0.11, "share_of_its_oxygens_on_Hf": 0.5}, "Ta": {"effective_coordination_number": 5.07, "oxygen_bond_angstrom": 1.942, "share_of_its_oxygens_on_Si": 0.06, "share_of_its_oxygens_on_Hf": 0.67}}, "Si_O_Si_bridges": 46, "oxygens_on_one_Si": 4, "O_O_bonds": 0}, "structure_from_the_learned_potentials": {"cell_angstrom": [10.5, 10.5, 31.0], "elements": "Si O Si O O O O Si Si Si O Si Si O O O O O Si O O O Si Si O O Si O O Si Si O Si O O O O O Si O O Si O O O O O Si Si O O O O Si Si O O O O O O Si Si O O O O Si O Si O O O Hf Hf O Hf Hf O Hf Hf O O O O O O O O O Hf Hf Hf O O O O O O O Hf Hf Hf Hf O O O O Hf O O O Hf O O Hf O O O O O Hf O O O O O Hf O O O O Hf O Hf Hf Hf Hf O O O O O Hf Mo O Mo O Mo O O Ta O Ta Ta O Mo O O O O O O O O O O Ta O O O O O O", "tags": "111110010000110110011101010101100001001110000101001011000001110010111011222111211211211111222111121211121212111112122212112122121112111112111221111111111111111111111111111111", "positions_angstrom": [[6.336, 6.964, 9.994], [10.444, 10.312, 12.665], [1.809, 4.444, 11.024], [3.68, 1.89, 12.907], [7.176, 0.432, 10.105], [4.228, 0.771, 6.404], [3.615, 0.023, 8.759], [10.437, 6.816, 10.554], [8.544, 1.323, 6.52], [1.654, 8.799, 7.025], [7.317, 7.693, 6.502], [6.32, 3.353, 6.557], [7.874, 5.944, 12.191], [7.326, 3.166, 10.399], [10.498, 6.438, 8.946], [6.544, 5.982, 11.262], [8.963, 6.669, 11.217], [3.289, 8.769, 6.855], [4.272, 9.977, 7.374], [6.596, 8.469, 10.523], [1.571, 6.713, 15.695], [7.451, 6.726, 13.563], [1.027, 1.058, 6.236], [5.919, 3.088, 9.581], [3.034, 5.487, 8.421], [4.844, 2.23, 10.46], [7.544, 6.204, 7.144], [4.453, 6.789, 13.903], [8.376, 9.32, 8.385], [4.985, 1.649, 11.981], [7.64, 2.968, 11.994], [3.107, 3.1, 7.531], [0.102, 6.146, 7.366], [7.594, 2.522, 5.972], [7.888, 10.376, 6.105], [8.76, 1.851, 12.335], [9.104, 5.886, 6.837], [1.35, 9.315, 8.566], [2.437, 2.736, 13.525], [9.771, 0.06, 10.236], [0.824, 5.683, 11.27], [2.081, 4.222, 8.066], [1.308, 1.248, 7.841], [0.946, 4.78, 7.058], [2.177, 1.953, 5.458], [1.67, 3.435, 12.283], [8.712, 1.345, 8.165], [6.676, 9.893, 11.262], [7.343, 9.203, 7.105], [6.665, 4.953, 6.564], [6.235, 2.456, 12.664], [1.139, 9.95, 5.978], [5.317, 0.058, 11.846], [4.063, 5.536, 9.652], [8.544, 0.18, 9.289], [5.803, 9.532, 7.496], [6.145, 2.661, 8.035], [0.892, 7.412, 6.716], [7.179, 6.339, 8.723], [8.182, 4.39, 12.55], [1.512, 3.753, 9.554], [0.421, 9.918, 11.148], [2.012, 0.276, 8.953], [4.918, 3.121, 5.72], [3.314, 5.061, 11.005], [10.025, 1.533, 5.876], [1.707, 0.292, 10.57], [8.921, 0.376, 13.025], [5.272, 4.533, 9.379], [3.613, 2.255, 6.23], [4.742, 6.993, 9.664], [7.861, 9.838, 12.359], [2.37, 9.489, 23.694], [9.376, 7.817, 24.824], [0.637, 5.381, 23.215], [4.04, 8.79, 21.429], [9.323, 2.472, 22.624], [8.101, 0.657, 16.524], [9.385, 4.391, 23.721], [6.305, 2.524, 18.675], [5.769, 7.767, 21.068], [7.626, 6.572, 24.952], [9.573, 9.676, 19.62], [5.979, 1.668, 20.59], [5.874, 1.425, 24.398], [9.382, 7.3, 16.379], [0.563, 8.567, 21.49], [9.868, 4.511, 15.774], [7.446, 6.287, 21.25], [5.877, 9.068, 14.122], [4.117, 0.09, 24.231], [7.618, 0.089, 24.242], [5.873, 7.826, 24.817], [5.817, 9.542, 19.782], [4.141, 3.472, 22.208], [6.096, 4.414, 19.84], [8.016, 5.337, 17.883], [4.128, 9.012, 25.534], [9.384, 4.908, 20.515], [9.376, 1.421, 24.414], [0.678, 0.716, 20.342], [9.358, 3.516, 17.525], [2.661, 7.531, 17.239], [4.136, 5.384, 23.214], [4.26, 6.123, 21.21], [2.375, 1.425, 24.396], [7.627, 3.506, 22.2], [2.365, 6.918, 23.017], [5.997, 8.669, 17.821], [4.174, 0.914, 22.39], [7.534, 0.854, 18.605], [5.859, 0.025, 16.56], [2.429, 2.471, 22.615], [5.887, 4.398, 23.711], [7.613, 8.899, 21.44], [0.615, 0.087, 24.241], [5.867, 6.918, 23.011], [4.126, 6.57, 24.954], [4.409, 1.104, 18.566], [0.622, 9.007, 25.542], [9.925, 1.888, 16.582], [7.624, 0.257, 20.502], [7.616, 9.01, 25.542], [1.059, 5.911, 21.17], [2.386, 4.395, 23.712], [0.627, 6.566, 24.961], [7.513, 0.991, 22.482], [7.641, 5.382, 23.214], [0.634, 3.46, 21.999], [8.139, 3.308, 19.254], [10.104, 6.446, 13.743], [5.875, 9.49, 23.682], [3.96, 0.204, 20.431], [2.207, 9.786, 19.96], [4.29, 5.357, 19.19], [9.284, 7.857, 21.155], [5.883, 2.495, 22.614], [2.372, 7.821, 24.822], [2.947, 6.98, 19.155], [2.707, 4.252, 19.654], [0.703, 0.936, 22.405], [9.379, 6.914, 23.016], [9.37, 9.485, 23.696], [2.308, 7.736, 21.015], [4.235, 4.097, 16.006], [0.952, 8.092, 18.004], [10.374, 6.189, 15.38], [5.909, 7.341, 16.306], [7.842, 5.198, 19.621], [5.617, 4.603, 15.233], [4.359, 2.172, 15.904], [4.0, 0.518, 16.804], [10.18, 10.039, 16.767], [1.034, 0.826, 16.004], [9.649, 8.544, 17.974], [2.487, 10.039, 15.841], [5.931, 7.413, 14.461], [8.936, 7.202, 19.279], [4.0, 9.033, 17.544], [3.626, 5.648, 17.017], [2.465, 1.681, 20.701], [1.426, 1.785, 14.387], [2.13, 1.578, 17.227], [0.324, 2.534, 19.263], [5.814, 6.999, 19.13], [7.877, 9.172, 17.35], [4.868, 3.756, 17.809], [0.86, 4.301, 19.883], [0.284, 4.921, 18.253], [8.625, 0.449, 14.606], [7.475, 2.602, 16.87], [2.965, 3.896, 14.613], [0.49, 8.307, 10.942], [9.283, 1.374, 20.893]]}, "structure_after_r2SCAN": {"cell_angstrom": [10.5, 10.5, 31.0], "elements": "Si O Si O O O O Si Si Si O Si Si O O O O O Si O O O Si Si O O Si O O Si Si O Si O O O O O Si O O Si O O O O O Si Si O O O O Si Si O O O O O O Si Si O O O O Si O Si O O O Hf Hf O Hf Hf O Hf Hf O O O O O O O O O Hf Hf Hf O O O O O O O Hf Hf Hf Hf O O O O Hf O O O Hf O O Hf O O O O O Hf O O O O O Hf O O O O Hf O Hf Hf Hf Hf O O O O O Hf Mo O Mo O Mo O O Ta O Ta Ta O Mo O O O O O O O O O O Ta O O O O O O", "tags": "111110010000110110011101010101100001001110000101001011000001110010111011222111211211211111222111121211121212111112122212112122121112111112111221111111111111111111111111111111", "positions_angstrom": [[6.361, 6.964, 10.001], [10.562, 10.288, 12.616], [1.874, 4.432, 11.036], [3.83, 1.892, 12.895], [7.196, 0.438, 10.121], [4.228, 0.771, 6.404], [3.615, 0.023, 8.759], [10.512, 6.803, 10.539], [8.544, 1.323, 6.52], [1.654, 8.799, 7.025], [7.317, 7.693, 6.502], [6.32, 3.353, 6.557], [7.979, 5.902, 12.11], [7.389, 3.187, 10.338], [10.498, 6.438, 8.946], [6.595, 5.982, 11.275], [9.026, 6.673, 11.157], [3.289, 8.769, 6.855], [4.272, 9.977, 7.374], [6.647, 8.455, 10.551], [2.122, 6.647, 15.528], [7.717, 6.666, 13.519], [1.027, 1.058, 6.236], [5.956, 3.105, 9.57], [3.034, 5.487, 8.421], [4.923, 2.219, 10.461], [7.544, 6.204, 7.144], [4.696, 6.554, 14.039], [8.376, 9.32, 8.385], [5.112, 1.632, 11.968], [7.765, 2.943, 11.908], [3.107, 3.1, 7.531], [0.102, 6.146, 7.366], [7.594, 2.522, 5.972], [7.888, 10.376, 6.105], [8.907, 1.837, 12.193], [9.104, 5.886, 6.837], [1.35, 9.315, 8.566], [2.678, 2.805, 13.556], [9.788, -0.018, 10.21], [0.857, 5.643, 11.257], [2.081, 4.222, 8.066], [1.308, 1.248, 7.841], [0.946, 4.78, 7.058], [2.177, 1.953, 5.458], [1.822, 3.489, 12.359], [8.712, 1.345, 8.165], [6.741, 9.88, 11.28], [7.343, 9.203, 7.105], [6.665, 4.953, 6.564], [6.393, 2.412, 12.622], [1.139, 9.95, 5.978], [5.385, 0.031, 11.872], [4.084, 5.546, 9.634], [8.544, 0.18, 9.289], [5.803, 9.532, 7.496], [6.145, 2.661, 8.035], [0.892, 7.412, 6.716], [7.179, 6.339, 8.723], [8.322, 4.361, 12.457], [1.565, 3.729, 9.573], [0.483, 9.883, 11.099], [2.012, 0.276, 8.953], [4.918, 3.121, 5.72], [3.359, 5.082, 10.998], [10.025, 1.533, 5.876], [1.729, 0.315, 10.556], [9.061, 0.383, 12.926], [5.295, 4.545, 9.376], [3.613, 2.255, 6.23], [4.768, 7.001, 9.681], [7.955, 9.842, 12.343], [3.135, 9.422, 23.539], [10.141, 7.751, 24.669], [1.402, 5.314, 23.061], [4.827, 8.704, 21.326], [10.108, 2.39, 22.464], [8.64, 0.588, 16.443], [10.15, 4.325, 23.566], [6.902, 2.447, 18.555], [6.553, 7.686, 20.922], [8.392, 6.506, 24.797], [10.29, 9.64, 19.34], [6.71, 1.584, 20.455], [6.639, 1.358, 24.243], [9.963, 7.207, 16.232], [1.29, 8.708, 21.287], [10.32, 4.563, 15.224], [8.144, 6.141, 21.069], [5.959, 8.929, 14.039], [4.882, 0.023, 24.076], [8.383, 0.022, 24.088], [6.638, 7.759, 24.662], [6.558, 9.455, 19.638], [4.907, 3.407, 22.053], [6.775, 4.326, 19.699], [8.48, 5.384, 17.646], [4.894, 8.945, 25.379], [10.034, 4.775, 20.315], [10.142, 1.355, 24.259], [1.492, 0.534, 20.234], [9.646, 3.65, 16.924], [3.251, 7.4, 17.106], [4.902, 5.317, 23.059], [4.987, 6.052, 21.07], [3.14, 1.359, 24.241], [8.4, 3.401, 22.065], [3.13, 6.852, 22.862], [6.56, 8.61, 17.697], [4.985, 0.849, 22.264], [8.172, 0.819, 18.47], [6.416, -0.07, 16.438], [3.187, 2.421, 22.461], [6.652, 4.331, 23.556], [8.461, 8.735, 21.195], [1.381, 0.021, 24.086], [6.632, 6.851, 22.857], [4.891, 6.504, 24.8], [5.107, 1.02, 18.433], [1.387, 8.941, 25.388], [10.42, 1.856, 16.591], [8.421, 0.148, 20.338], [8.381, 8.944, 25.388], [1.537, 6.049, 21.008], [3.151, 4.329, 23.558], [1.392, 6.5, 24.806], [8.252, 0.866, 22.31], [8.406, 5.315, 23.059], [1.391, 3.461, 21.861], [8.82, 3.297, 18.888], [10.626, 6.907, 13.531], [6.64, 9.424, 23.527], [4.771, 0.135, 20.319], [3.05, 9.658, 19.813], [4.911, 5.282, 19.098], [10.172, 7.662, 20.98], [6.646, 2.414, 22.469], [3.138, 7.754, 24.668], [3.602, 6.947, 19.034], [3.268, 4.304, 19.584], [1.468, 0.923, 22.279], [10.144, 6.848, 22.861], [10.135, 9.418, 23.542], [3.054, 7.738, 20.88], [4.728, 4.015, 15.921], [1.567, 8.07, 17.804], [10.926, 6.275, 15.066], [6.394, 7.23, 16.228], [8.489, 5.122, 19.404], [6.124, 4.458, 15.123], [4.757, 2.112, 15.84], [4.551, 0.413, 16.671], [10.696, 9.92, 16.446], [1.55, 0.714, 16.013], [10.238, 8.452, 17.807], [3.122, 10.189, 15.478], [6.183, 7.295, 14.412], [9.669, 7.07, 19.09], [4.532, 8.941, 17.331], [4.153, 5.539, 16.936], [3.273, 1.537, 20.608], [1.726, 1.906, 14.51], [2.612, 1.094, 17.448], [1.216, 2.37, 19.373], [6.455, 6.928, 18.991], [8.446, 9.065, 17.241], [5.423, 3.672, 17.72], [1.391, 4.164, 19.65], [0.765, 4.566, 17.937], [8.85, 0.505, 14.5], [7.888, 2.53, 16.626], [3.391, 3.913, 14.584], [0.598, 8.277, 10.911], [10.054, 1.242, 20.757]]}, "run_times": ["melt and quench of 2 cells with the learned potential PET-MAD, 64 runs (174 atoms): 3,138 to 5,772 s each on 4 vCPUs (AMD EPYC, Intel Xeon).", "r²SCAN relaxation, 128 runs (174 atoms): 139 to 947 s each on 16 vCPUs (AMD EPYC, Intel Xeon).", "HSE06 single point, 4 runs (174 atoms): 534 to 1,585 s each on 16 vCPUs (AMD EPYC, Intel Xeon)."]}